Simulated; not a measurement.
{"step": "SiH3CH3* → SiH2CH3* + H*", "covered_by": "Cl*, 8 in the cell, or 6.9 a nm²", "face": "NiSi(111)", "about": "Part of a network of reactions for the thermal atomic layer deposition of NiSi on itself. The slab was cut from the crystal at rev-vdW-DF2's lattice (a = 5.156, b = 3.364, c = 5.600 Å), and is 8.2 Å thick, with its lowest 57% of atoms held and Ni and Si outermost. In rev-vdW-DF2 it had the lowest surface energy, by only 1 to 3%, of 39 endings of 9 low-index faces that aren't polar, each in its smallest cell, at chemical potentials midway between those of the film's equilibria with its two neighbouring solids. In rev-vdW-DF2's tests of this slab with Cl, CO and an adatom, a finer k-mesh than the energies' moved an energy of adsorption by up to 0.01 eV (0.8%), a wider cell (where the site was the same) by 0.009 eV (0.7%), and more held layers by 0.03 eV (2.3%), where the percentages are of those energies' mean size.", "method": "Plane-wave PAW DFT in our DFT code. rev-vdW-DF2 made the structures and vibrations, from starts that learned potentials proposed, and r²SCAN+rVV10, optB88-vdW and RPBE are single points on those structures. optB88-vdW is close kin to rev-vdW-DF2, so their agreement shows little. RPBE has no dispersion, so it binds large fragments too weakly, to the slab and to each other. A star marks what is adsorbed. Energies are electronic, with no zero-point energy unless they say so. PET-MAD ran with D3 dispersion. The slab is Ni42Si48, with its lowest 51 atoms held, in a cell of 1.16 nm² by 25 Å, with a dipole correction. Its k-mesh is 2×2 shifted for structures and 3×3 shifted for energies, which are extrapolated from a Gaussian smearing of 0.2 eV. Each energy had a search for lower electronic states. rev-vdW-DF2's also tested for a magnet, and the other methods have spin only where it found one. In a bond or a structure the slab's atoms are marked (s) and the layer's (l), and z is from the slab's highest atom under the layer alone. Atoms count as bonded within 1.22 times the sum of their covalent radii plus 0.1 Å, and hollows of different stacking aren't told apart. Wavenumbers are with the slab held still, so by the reduced mass the stretch of a bond to one of its atoms is too low, by up to about half where that atom is much the lighter. The layer is held still too, so the stretch of a heavy atom's bond to one of its light atoms can be several times too low. The layer's copies are spectators, and whatever the equation names is added to them. Every structure has that same count, which stay whole on the slab but are arranged anew, and its energy is taken against the layer alone, as its own search arranged it, which needn't be the lowest way. What is added can squeeze the spectators into the rest of a small cell, which can cost more than on a wide face at this coverage. Only a metal atom that is added, bare or in a complex, may bond to spectators, and not if one of its ligands is their like. Any other bond to one counts as another species, and so as another step. Whether such a layer would form, or last at a process's temperature, isn't tested here. Each reactant and product is at its lowest found, in a cell of its own with the whole layer. But SiH3CH3* was sought by landing the free molecule, so a lower form may lie behind a barrier. A path may pass through such a form, and the values still count from the given one.", "the_layer_alone_in_rev-vdW-DF2": {"copies_by_their_bonds": {"Cl to 1 Si": 6, "Cl to 1 Ni and 1 Si": 2}}, "search": "The learned potential PET-MAD began 18 scans and 40 guesses with the bonds half made, tried tops in 112 further arrangements of the spectators, and refined the lowest. DFT tried 2 of its lowest paths, and a lower one may exist. Moves between sites, of the spectators too, are taken to be faster than the step.", "known_errors": ["Against 15 barriers of small molecules on Ru, Rh, Ir and NiAl, derived from measurements (three are those of functionals that match molecular beams, one of them RPBE), the mean absolute error was 0.41 eV (46% of the mean size) in rev-vdW-DF2, 0.50 (55%) in r²SCAN+rVV10, 0.35 (39%) in optB88-vdW and 0.16 (18%) in RPBE. On average rev-vdW-DF2 put the 7 from the gas 0.56 eV (77%) too low, the 5 splittings on the surface 0.29 eV (31%) too low and the 3 recombinations 0.28 eV (22%) too high. In rev-vdW-DF2, 29 differences between them of over 0.2 eV (0.87 on average) were 58% off, and 86% had the right sign. So rev-vdW-DF2 missed our pass mark (0.2 eV and 25%, with differences under 50% off and 85% right in sign). RPBE met it. Trends between faces are barely tested. No measured case had a halogen, a precursor or a large ligand, or was on Mo or a silicide.", "That check is of clean faces. Among spectators only two values were checked, water's binding among O on Ru and CO's barrier to burning among O on Rh (with 0.44 of a layer, against the measured 0.5), and the mean absolute error was 0.18 eV (20% of the mean size) in rev-vdW-DF2, 0.33 (37%) in r²SCAN+rVV10, 0.18 (21%) in optB88-vdW and 0.27 (30%) in RPBE. These are too few for a pass.", "A lower arrangement may exist. A fragment that is no step's reactant has seldom had such a start.", "Of 161 random states and tops on covered faces, a search twice as long from another seed found one lower by over 0.1 eV for 29 (18%), by 1.12 eV at most, and only a higher one for 25. It found one for 1 of the 2 that had none.", "In 14 random cases with no spin in the narrower cells, VASP's r²SCAN+rVV10 gave the saddles' heights over their two ends within 0.008 eV of this program's on average (1.0% of their mean size), and 0.04 eV at worst."], "outcome": "The top is a saddle that was converged on DFT's forces, with a negative curvature along its mode. DFT relaxations from its two sides gave the structures before and after it. Those could stop at 0.05 eV/Å, so either may be a shelf and no true minimum.", "top_above_the_reactants_eV": {"covered": {"rev-vdW-DF2": 0.36, "r²SCAN+rVV10": 0.1, "optB88-vdW": 0.63, "RPBE": 0.46, "range": "0.53 eV, 137% of their mean size (0.53 eV without RPBE)"}, "clean": {"rev-vdW-DF2": 0.18, "r²SCAN+rVV10": 0.12, "optB88-vdW": 0.28, "RPBE": 0.33}}, "top_above_the_free_molecule_eV": {"covered": {"rev-vdW-DF2": -0.06, "r²SCAN+rVV10": -0.39, "optB88-vdW": 0.18, "RPBE": 0.99, "range": "1.38 eV, 341% of their mean size (0.57 eV without RPBE)", "signs": "differ"}, "clean": {"rev-vdW-DF2": -0.2, "r²SCAN+rVV10": -0.3, "optB88-vdW": -0.13, "RPBE": 0.48}}, "top_above_the_products_eV": {"covered": {"rev-vdW-DF2": 0.56, "r²SCAN+rVV10": 0.46, "optB88-vdW": 0.74, "RPBE": 0.51, "range": "0.28 eV, 49% of their mean size (0.28 eV without RPBE)"}, "clean": {"rev-vdW-DF2": 1.38, "r²SCAN+rVV10": 1.51, "optB88-vdW": 1.48, "RPBE": 1.48}}, "reaction_energy_eV": {"covered": {"rev-vdW-DF2": -0.19, "r²SCAN+rVV10": -0.36, "optB88-vdW": -0.11, "RPBE": -0.06, "range": "0.30 eV, 167% of their mean size (0.25 eV without RPBE)", "signs": "agree"}, "clean": {"rev-vdW-DF2": -1.2, "r²SCAN+rVV10": -1.39, "optB88-vdW": -1.19, "RPBE": -1.16}}, "rise_of_the_top_from_the_clean_face_eV": {"rev-vdW-DF2": 0.14, "r²SCAN+rVV10": -0.09, "optB88-vdW": 0.32, "RPBE": 0.51, "range": "0.60 eV, 226% of their mean size (0.41 eV without RPBE)", "signs": "differ"}, "rates": {"about": "By transition-state theory, at kT/h over the highest in free energy of the top and the two sides, with no tunnelling, diffusion or count of equivalent paths. Where two fragments meet, a constant is per site, and is to be multiplied by both coverages. The adsorbate's atoms vibrate harmonically on a rigid slab, with imaginary modes and those under 50 cm⁻¹ raised to that, which understates the entropy of what is loosely bound. They leave out the layer's own vibrations and the entropy of its arrangements.", "°C": [200, 300, 400], "forward": {"rev-vdW-DF2_zero_point_change_to_the_top_eV": -0.09, "rev-vdW-DF2_prefactor_over_the_top_at_300_°C_per_s": "5.7e+11", "log10_rate_constant_per_s": {"rev-vdW-DF2": [8.8, 9.3, 9.7], "r²SCAN+rVV10": [11.6, 11.6, 11.7], "optB88-vdW": [6.0, 7.0, 7.7], "RPBE": [7.8, 8.5, 9.0], "range": [5.6, 4.6, 4.0], "range_without_RPBE": [5.6, 4.6, 4.0]}}, "backward": {"rev-vdW-DF2_zero_point_change_to_the_top_eV": -0.07, "rev-vdW-DF2_prefactor_over_the_top_at_300_°C_per_s": "4.0e+12", "log10_rate_constant_per_s": {"rev-vdW-DF2": [7.4, 8.4, 9.0], "r²SCAN+rVV10": [8.4, 9.2, 9.7], "optB88-vdW": [5.5, 6.7, 7.6], "RPBE": [7.9, 8.7, 9.3], "range": [2.9, 2.5, 2.1], "range_without_RPBE": [2.9, 2.5, 2.1]}}, "from_the_gas": {"about": "Of an ideal gas that is trapped at every collision, and then either leaves or takes this step, on 15 sites a nm². It assumes a free way to where the path begins, which may be a ready hole in the layer, so the real chance may be orders of magnitude lower.", "collisions_per_site_and_s_at_10_Pa": [12000.0, 11000.0, 10000.0], "log10_chance_per_collision_if_the_way_in_is_free": {"rev-vdW-DF2": [-3.7, -3.8, -3.8], "r²SCAN+rVV10": [-0.4, -0.9, -1.3], "optB88-vdW": [-6.3, -5.9, -5.6], "RPBE": [-14.8, -13.0, -11.6], "range": [14.4, 12.1, 10.3], "range_without_RPBE": [5.9, 5.0, 4.3]}}}, "in_rev-vdW-DF2": {"apart": {"SiH3CH3*": "Si to 1 Ni; H to 1 Ni", "SiH2CH3*": "Si to 1 Ni and 1 Si; H to 1 Ni", "H*": "H to 1 Si"}, "along_the_path": {"before": {"eV_against_the_top_on_the_structures_mesh": -0.04, "parting_Si5–H8_Å": 1.68, "bonded": "Si to 2 Ni and 1 Si; H to 1 Ni (×2); H to 1 Si"}, "top": {"eV_against_the_top_on_the_structures_mesh": 0.0, "parting_Si5–H8_Å": 2.1, "bonded": "Si to 2 Ni and 1 Si; H to 1 Ni; H to 1 Si; H to 1 Ni and 1 Si"}, "after": {"eV_against_the_top_on_the_structures_mesh": 0.0, "parting_Si5–H8_Å": 2.19, "bonded": "Si to 2 Ni and 1 Si; H to 1 Ni; H to 1 Si; H to 1 Ni and 1 Si"}}, "at_the_top": {"bonds_to_the_slab_Å": {"Si5–Ni(s)": [2.26, 2.29], "Si5–Si(s)": [2.56], "H6–Ni(s)": [1.65], "H7–Si(s)": [1.72], "H8–Ni(s)": [1.53], "H8–Si(s)": [1.89]}, "own_bonds_Å": {"C1–H2": 1.1, "C1–H3": 1.1, "C1–H4": 1.1, "C1–Si5": 1.87, "Si5–H6": 1.62, "Si5–H7": 1.66}, "bader_charge_e": -0.12, "bader_charges_e": {"C1": -0.71, "H2": 0.05, "H3": 0.06, "H4": 0.06, "Si5": 1.88, "H6": -0.51, "H7": -0.69, "H8": -0.26}, "work_function_eV": {"the_layer_alone": 5.57, "with_it": 4.99}, "wavenumbers_cm-1": "96 124 137 161 227 241 260 537 586 695 743 752 771 1147 1216 1264 1387 1393 1454 1585 1701 2958 3045 3059", "to_the_nearest_spectators_Å": ["H6–Cl(l) 2.67", "H7–Cl(l) 2.82", "Si5–Cl(l) 3.25"], "structure_Å": "C1 0.00 0.00 3.18; H2 0.91 0.41 3.64; H3 -0.03 -1.09 3.32; H4 -0.89 0.46 3.63; Si5 0.01 0.41 1.35; H6 -0.20 2.02 1.41; H7 1.64 0.53 1.04; H8 0.10 -1.44 0.37; Ni(s) -0.87 -0.60 -0.46; Si(s) 1.56 1.01 -0.60; Ni(s) -0.42 2.02 -0.23; Si(s) -0.15 -2.91 -0.78; Cl(l) -1.18 4.40 2.12; Cl(l) 4.22 0.95 2.07; Cl(l) -3.08 1.19 1.99"}}, "notes": ["SiH3CH3* is bound differently on the clean face (no bond to the slab), so the two faces' values are of unlike states.", "In RPBE the reactant lies above the free molecule at this structure, so barriers and rates from that state mean little there."], "doubts": ["The barrier to getting through the layer from the gas has no estimate here, and may be what limits this step.", "Some of these results are doubtful; see the notes after them."], "notes_on_the_results": {"doubts": ["On a rigid slab the saddle has no imaginary mode, so its lowest one is left out of the rates.", "The top, with the layer, moves an atom of the slab by about 1.19 Å, so it doesn't simply lie on the face as that was cut."]}, "run_times": ["a search for a fragment's layers with the learned potential PET-MAD (106 atoms): 2,197 s on 16 vCPUs (AMD EPYC).", "anneals by molecular dynamics, and relaxations with a learned potential, and not DFT (98 atoms): 112 s on one shared H100.", "relaxations with a learned potential, and not DFT (98 atoms): 1 s on one shared H100.", "rev-vdW-DF2 relaxation of a slab in our DFT code, 5 runs (98 atoms): 70 to 90 s each on 16 vCPUs (AMD EPYC).", "rev-vdW-DF2 single point on a slab in our DFT code, with a search for lower electronic states, 3 runs (98 to 106 atoms): 60 to 412 s each on 16 vCPUs (AMD EPYC, Intel Xeon).", "a search for a fragment's poses with the learned potential PET-MAD (98 atoms): 425 s on 16 vCPUs (AMD EPYC).", "a search for a step's saddles with the learned potential PET-MAD, 2 runs (98 to 106 atoms): 1,593 to 2,293 s each on 16 vCPUs (AMD EPYC).", "a search for a fragment's poses among spectators with the learned potential PET-MAD (106 atoms): 641 s on 16 vCPUs (AMD EPYC).", "rev-vdW-DF2 search for a saddle and its ends in our DFT code, with the learned potential PET-MAD choosing the steps (106 atoms): 3,651 s on 16 vCPUs (Intel Xeon).", "r²SCAN+rVV10 single point on a slab in our DFT code, with a search for lower electronic states, 2 runs (98 to 106 atoms): 205 to 278 s each on 16 vCPUs (AMD EPYC).", "optB88-vdW single point on a slab in our DFT code, with a search for lower electronic states, 2 runs (98 to 106 atoms): 86 to 127 s each on 16 vCPUs (AMD EPYC, Intel Xeon).", "RPBE single point on a slab in our DFT code, with a search for lower electronic states, 2 runs (98 to 106 atoms): 47 to 53 s each on 16 vCPUs (AMD EPYC).", "rev-vdW-DF2 force constants of an adsorbate by finite differences in our DFT code, 2 runs (106 atoms): 916 to 1,921 s each on 16 vCPUs (Intel Xeon)."]}